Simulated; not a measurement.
{"formula": "Ga3AlO6", "space_group": "P-1", "property": "lattice thermal conductivity", "of": {"temperature_K": 600}, "method": {"name": "the phonons' Boltzmann equation with three-phonon, four-phonon and isotope scattering, and wave-like tunnelling between branches, on forces from r²SCAN", "program": "The DFT code, phono3py 4.13 and FourPhonon 1.3, with our own scripts for the force constants", "known_error": "In our test of r²SCAN near 300 K on 44 crystals that are bonded in three dimensions, it lay typically 13% above single crystals' measured values and 50% above polycrystals', and one in ten was off by a factor of 2."}, "notes": ["The conductivity is the ordered model's. Scattering by disorder is left out, so the disordered alloy's may be several times lower, above all where it mixes unlike masses.", "The conductivity is a mean over directions, for the perfect lattice as it is at 0 K, whether or not that survives to this temperature.", "The force constants were fitted to the forces in 142 randomly displaced supercells, with Born charges found by perturbation theory with r²SCAN.", "The strongest bonds set the cubic forces' share, which says little of a loosely held atom.", "The carriers' medians are weighted by the heat that each mode carries, and that of the free path needn't be the product of the other two. These medians follow whichever modes still carry the heat, so more scattering can raise them.", "Branches are counted from the lowest at each wavevector.", "The phonons' mesh has 343 wavevectors, and a listed mode's share of the heat is that of all its equivalent wavevectors together. The modes nearest Γ also stand for the longer waves that the mesh misses, so their shares, and those of the lowest frequencies, depend on the mesh.", "Tunnelling between branches is in the conductivity, and is left out of the shares of the heat and of the medians. Tunnelling isn't calculated again for any figure in grains, with one isotope or without four-phonon scattering.", "The grains' walls are taken to scatter every phonon.", "Wavevectors q are in the reciprocal axes of the conventional cell.", "The remaining notes are on the crystal's structure and ground state.", "The gap in r²SCAN is typically 20 to 30% too narrow, by our tests."], "values": {"conductivity_W_per_m_K": 7.3, "conductivity_by_axis_W_per_m_K": {"a": 8.2, "b": 6.4, "c": 7.8}, "principal_conductivities_W_per_m_K": [6.1, 7.6, 8.2], "isotopically_pure_conductivity_W_per_m_K": 7.3, "conductivity_in_100_nm_grains_W_per_m_K": 5.0, "lattice_thermal_diffusivity_mm2_per_s": 2.0, "isochoric_heat_capacity_MJ_per_m3_K": 3.69, "heat_carriers": {"median_free_path_nm": 41, "median_speed_km_per_s": 4.1, "median_lifetime_ps": 8.1, "percent_of_heat_capacity_that_carries_half_the_heat": 0.42}, "frequency_below_which_heat_is_carried_cm-1": {"50%": 75, "90%": 200}, "percent_of_heat_by_frequency_cm-1": {"0 to 50": 24, "50 to 100": 44, "100 to 150": 16, "150 to 200": 5, "200 to 250": 3, "250 to 300": 2, "300 to 350": 1, "over 350": 4}, "percent_of_heat_by_branch": {"1": 26, "2": 32, "3": 22, "4": 3, "5": 2, "6": 1, "7 to 60": 15}, "modes_that_carry_the_most_heat": [{"branch": 3, "at": "q = (0, 0, 1/7)", "equivalent_wavevectors": 2, "frequency_cm-1": 70, "speed_km_per_s": 7.8, "lifetime_ps": 20, "percent_of_heat": 3.8}, {"branch": 1, "at": "q = (0, 1/7, 0)", "equivalent_wavevectors": 2, "frequency_cm-1": 34, "speed_km_per_s": 4.1, "lifetime_ps": 67, "percent_of_heat": 3.6}, {"branch": 2, "at": "q = (0, 0, 1/7)", "equivalent_wavevectors": 2, "frequency_cm-1": 33, "speed_km_per_s": 4.0, "lifetime_ps": 63, "percent_of_heat": 3.3}, {"branch": 3, "at": "q = (0, 1/7, 0)", "equivalent_wavevectors": 2, "frequency_cm-1": 54, "speed_km_per_s": 6.6, "lifetime_ps": 18, "percent_of_heat": 2.4}, {"branch": 1, "at": "q = (1/7, 0, 0)", "equivalent_wavevectors": 2, "frequency_cm-1": 38, "speed_km_per_s": 5.3, "lifetime_ps": 25, "percent_of_heat": 2.4}, {"branch": 2, "at": "q = (0, 1/7, 0)", "equivalent_wavevectors": 2, "frequency_cm-1": 37, "speed_km_per_s": 4.4, "lifetime_ps": 37, "percent_of_heat": 2.3}, {"branch": 1, "at": "q = (1/7, 0, 1/7)", "equivalent_wavevectors": 2, "frequency_cm-1": 36, "speed_km_per_s": 4.1, "lifetime_ps": 40, "percent_of_heat": 2.3}, {"branch": 3, "at": "q = (0, 1/7, 1/7)", "equivalent_wavevectors": 2, "frequency_cm-1": 76, "speed_km_per_s": 7.0, "lifetime_ps": 15, "percent_of_heat": 2.2}], "heat_capacity_weighted_anharmonic_linewidth_percent_of_frequency": 2.6, "cubic_forces_at_classical_thermal_displacements_percent_of_harmonic": 19, "four_phonon_percent_of_heat_carrying_phonons_scattering": 7, "tunnelling_percent_of_conductivity": 10}, "structure": {"cell": {"a": 6.001, "b": 6.244, "c": 6.498, "alpha": 71.31, "beta": 62.51, "gamma": 76.06}, "sites": [["Ga", "2i", 0.0764, 0.3186, 0.1892], ["Ga", "2i", 0.1054, 0.1787, 0.7049], ["Ga", "2i", 0.401, 0.8149, 0.2957], ["Al", "2i", 0.4206, 0.6808, 0.8207], ["O", "2i", 0.0618, 0.6551, 0.0613], ["O", "2i", 0.1294, 0.9929, 0.248], ["O", "2i", 0.2335, 0.3286, 0.3884], ["O", "2i", 0.2851, 0.6709, 0.6145], ["O", "2i", 0.3706, 0.998, 0.7633], ["O", "2i", 0.4497, 0.352, 0.9365]], "relaxed_in": "r²SCAN", "starting_structure": "an ordered model of a disordered alloy, made by putting other elements into a structure from the Materials Project or the Crystallography Open Database and relaxing it with the learned potential PET-OMat"}, "ground_state": {"method": "r²SCAN", "program": "dft", "energy_above_hull_meV_per_atom": 3, "magnetic_order": "none"}, "notes_on_the_results": {"notes": ["The direction of the lowest principal value lies 17° from the normal to a and c.", "The conductivity would be 7% higher without four-phonon scattering, and unchanged in the relaxation-time approximation.", "Our own correction for the longest sound waves, which phono3py's mesh samples poorly, gives 17% of the conductivity.", "A separate calculation of its harmonic spectrum, by frozen waves, found no imaginary mode at its own wavevectors."]}, "run_times": {"this_property": ["Drawing of randomly displaced supercells: 5 s on 4 vCPUs (Intel Xeon).", "r²SCAN single point, 135 runs: from 8 s (60 atoms, 4 k-points) to 1.8 min (100 atoms, 4 k-points) on 4 vCPUs, summing to 62 min.", "r²SCAN single point, 11 runs: from 7 s (60 atoms, 2×2×2 k-mesh) to 17 s (100 atoms, 2×2×2 k-mesh) on 16 vCPUs, summing to 2.0 min.", "r²SCAN DFPT permittivity and Born charges with their ground state (20 atoms, 48 k-points, 48-point k-mesh for the density and further k-points of its own for the field's response): 1.7 min on 4 vCPUs (Intel Xeon Platinum 8259CL).", "phono3py and FourPhonon, phonon Boltzmann transport with three-phonon scattering and randomly sampled four-phonon processes, after a fit of force constants to given forces (20 atoms, 343 three-phonon q-points): 12 min on 16 vCPUs (Intel Xeon).", "Together these used 8.0 vCPU-hours."]}}